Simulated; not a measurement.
{"formula": "VF5", "space_group": "Pnma", "property": "surface energy and band edges", "of": {"face": "(1 0 0)", "termination": "2 F (out of VF2), with half a plane of F at 0.53 Å, half a plane of F at 0.90 Å, V at 1.09 Å, V (out of VF2) at 1.50 Å, F at 1.86 Å, 3 F at 2.49 Å, 3 F at 2.69 Å, F at 3.32 Å, VF2 at 3.67 Å, V at 4.09 Å and 4 F at 4.24 Å beneath it as cut"}, "method": {"name": "r²SCAN+rVV10 on a slab, with HSE06 for the band edges that are marked so", "program": "dft", "known_error": "In our tests on ten faces, ionisation energies were on average 0.4 eV off in HSE06 and 0.8 in r²SCAN, and up to 1.1 and 1.7 too low (MgO), and seven faces' affinities 0.3 and 0.4 eV off on average, and up to 0.9 and 1.2; the surface energy is untested."}, "notes": ["Layers, chains or molecules can stay where the learned potential left them, with forces under the limit, so the outer atoms' moves are unsure.", "The cut isn't flat, but goes round some atoms.", "The cut breaks no bond between nearest neighbours.", "The slab is bare and stoichiometric. A learned potential (PET-OMat) chose its cut and starting positions, from which r²SCAN+rVV10 relaxed it, with its middle held. A reconstruction may have been missed.", "The remaining notes are on the crystal's structure and ground state.", "The gap of a halide in r²SCAN+rVV10 is typically 25 to 35% too narrow, by our tests."], "values": {"surface_energy_J_per_m2": 0.13, "ionisation_energy_eV": 10.45, "electron_affinity_eV": 7.17, "ionisation_energy_hse06_eV": 11.62, "electron_affinity_hse06_eV": 6.84, "gap_at_face_eV": 3.27, "tensile_surface_stress_averaged_over_directions_N_per_m": 0.0, "outer_atoms_move_out_from_slab_middle_A": {"F": -0.1}}, "structure": {"cell": {"a": 7.327, "b": 5.378, "c": 15.786}, "sites": [["V", "4c", 0.045, 0.25, 0.1419], ["V", "4c", 0.1016, 0.25, 0.6206], ["F", "4c", 0.0152, 0.25, 0.7223], ["F", "4c", 0.0244, 0.25, 0.2509], ["F", "4c", 0.1507, 0.25, 0.0439], ["F", "4c", 0.2578, 0.25, 0.538], ["F", "8d", 0.0307, 0.5141, 0.4167], ["F", "8d", 0.1035, 0.5144, 0.8777], ["F", "8d", 0.233, 0.5007, 0.1686]], "relaxed_in": "r²SCAN+rVV10", "starting_structure": "a measured one from the Crystallography Open Database", "slab": {"atoms": 144, "thickness_A": 22.0, "surface_cell": {"a": 5.38, "b": 15.79, "gamma": 90.0}}}, "ground_state": {"method": "r²SCAN+rVV10", "program": "dft", "energy_above_hull_meV_per_atom": 0, "magnetic_order": "none"}, "notes_on_the_results": {"notes": ["The remaining notes are on the crystal's structure and ground state.", "Its volume ends 9% smaller than in the measured structure from which it began. The calculation leaves out thermal and zero-point expansion."]}, "run_times": {"this_property": ["The learned potential PET-OMat, first guess at the structure, which DFT may not use (48 atoms): 15 s on 4 vCPUs (AMD EPYC).", "The learned potential PET-OMat, screening and relaxations of candidate slabs, 4 runs: from 6.2 min (at most 128 atoms, 1 face) to 20 min (at most 200 atoms, 9 faces) on 16 vCPUs (AMD EPYC), summing to 41 min.", "r²SCAN+rVV10 relaxation in a fixed cell, 8 runs (cell with vacuum): from 19 s (48 atoms, 9 k-points, 7 steps) to 1.8 min (144 atoms, 6 k-points, 10 steps) on 16 vCPUs (AMD EPYC), summing to 7.7 min.", "r²SCAN+rVV10 single point, 14 runs: from 9 s (48 atoms, 6 k-points, cell with vacuum) to 89 s (144 atoms, 8 k-points, cell with vacuum) on 16 vCPUs, summing to 6.8 min.", "r²SCAN+rVV10 single point (48 atoms, 6 k-points, cell with vacuum): 33 s on 4 vCPUs (AMD EPYC).", "r²SCAN+rVV10 single point with band energies, 5 runs: from 12 s (48 atoms, 18 k-points, bands at 1 k-point) to 2.8 min (144 atoms, 8 k-points, bands at 18 k-points, cell with vacuum) on 16 vCPUs (AMD EPYC), summing to 7.8 min.", "r²SCAN+rVV10 single point with band energies (48 atoms, 8 k-points, bands at 1 k-point): 21 s on 4 vCPUs (AMD EPYC).", "HSE06 single point with band energies (48 atoms, 8 k-points, bands at 1 k-point): 29 s on 16 vCPUs (AMD EPYC).", "HSE06 single point, 4 runs (cell with vacuum): from 52 s (48 atoms, 6 k-points) to 1.9 min (96 atoms, 3 k-points) on 16 vCPUs, summing to 5.5 min.", "Together these used 19 vCPU-hours.", "These runs were for 4 cuts of its faces together."]}}